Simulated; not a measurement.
{"formula": "Sr2Pt4GaAl3", "space_group": "P-4m2", "property": "relaxed structure and formation energy", "method": {"name": "r²SCAN", "program": "our DFT code", "known_error": "On alloys and other crystals with few anions or none in our tests, it missed measured formation enthalpies by 0.05 eV per atom and volumes by 1.5% on average. Its competing phases and elements may have used one too. Put on one zero, their energies agreed within 0.13 meV per atom in nine of ten, but about one magnetic run in fifty ended in another state."}, "notes": ["A learned potential took the relaxation's first steps, and DFT finished it. No distortion of lower symmetry was looked for, except any that an order of spins or orbitals brings, so the crystal may be unstable against one.", "The values with spin–orbit coupling rest on a further run, with no atom moved. All the others leave it out. In our tests on six compounds, our DFT code and VASP differed by 0.01 eV per atom on average in the coupling's effect on the formation energy.", "The hull is built from a list of measured and predicted phases of these elements, in the same method. Most of those were relaxed by a learned potential and then loosely by DFT, which in a few left the potential's cell as it was.", "In our tests the cohesive energies of 22 transition metals missed by 0.4 eV per atom on average, and a compound carries its elements' errors in proportion.", "The states at the Fermi level are averaged over about 0.1 eV.", "A label such as Pt1 counts that element's sites, in the structure's order.", "Our list of phases has no other structure of this formula, so none was compared."], "structure": {"cell": {"a": 4.429, "c": 10.056}, "sites": [["Sr", "2g", 0, 0.5, 0.2464], ["Pt", "1a", 0, 0, 0], ["Pt", "1b", 0.5, 0.5, 0], ["Pt", "2g", 0, 0.5, 0.6291], ["Ga", "1c", 0.5, 0.5, 0.5], ["Al", "1d", 0, 0, 0.5], ["Al", "2g", 0, 0.5, 0.8798]], "relaxed_in": "r²SCAN", "before_relaxation": {"source": "a calculated one from the Alexandria database", "space_group": "P-4m2", "cell": {"a": 4.454, "c": 10.151}, "sites": [["Sr", "2g", 0, 0.5, 0.2461], ["Pt", "1a", 0, 0, 0], ["Pt", "1b", 0.5, 0.5, 0], ["Pt", "2g", 0, 0.5, 0.6299], ["Ga", "1c", 0.5, 0.5, 0.5], ["Al", "1d", 0, 0, 0.5], ["Al", "2g", 0, 0.5, 0.8796]]}}, "values": {"formation_energy_eV_per_atom": -1.03, "energy_above_hull_meV_per_atom": 7, "cohesive_energy_eV_per_atom": 5.02, "band_gap_eV": 0.0, "states_at_fermi_level_per_eV_per_atom": 0.46, "unenhanced_sommerfeld_coefficient_mJ_per_K2_per_mol_of_atoms": 1.08, "density_g_per_cm3": 9.31, "volume_Å3_per_atom": 19.73, "magnetic_order": "none", "formation_energy_with_spin_orbit_eV_per_atom": -1.005, "band_gap_with_spin_orbit_eV": 0.0, "states_at_fermi_level_with_spin_orbit_per_eV_per_atom": 0.44, "dimensions_of_bonding": 3, "is_polar": false, "nearest_neighbours_Å": {"Pt–Al": 2.52, "Pt–Ga": 2.57, "Sr–Pt": 3.32}, "neighbours": {"Sr": "8 Pt (4 at 3.32 and 4 at 3.37 Å), 2 Ga at 3.38 Å and 6 Al at 3.38 Å", "Pt1 and Pt2": "4 Al at 2.52 Å, 4 Pt at 3.13 Å and 4 Sr at 3.32 Å", "Pt3": "3 Al (1 at 2.52 and 2 at 2.57 Å), 2 Ga at 2.57 Å and 4 Sr at 3.37 Å", "Ga": "4 Pt at 2.57 Å, 4 Al at 3.13 Å and 4 Sr at 3.38 Å", "Al1": "4 Pt at 2.57 Å, 4 Ga at 3.13 Å and 4 Sr at 3.38 Å", "Al2": "5 Pt at 2.52 Å and 4 Sr at 3.38 Å"}, "shortest_distances_of_other_pairs_Å": {"Al–Al": 3.96}, "lowest_mixture_of_other_formulas": [{"formula": "SrPt2Al2", "space_group": "I4/mmm", "share_of_atoms": 0.75, "formation_energy_eV_per_atom": -1.071, "structure_is_from": "OQMD"}, {"formula": "SrPt2Ga2", "space_group": "P4/nmm", "share_of_atoms": 0.25, "formation_energy_eV_per_atom": -0.935, "structure_is_from": "Alexandria"}], "energy_above_that_mixture_meV_per_atom": 7}, "notes_on_the_results": {"notes": ["The formation energy is relative to fcc Sr (ferromagnetic in r²SCAN, unlike the real metal; the moments lower it by about 8 meV per atom), fcc Pt, α-Ga and fcc Al.", "No lower state came from starting with parallel or opposed spins."]}, "run_times": {"relaxation_and_ground_state": ["The learned potential PET-MAD, first guess at the structure, which DFT may not use (10 atoms): 13 s on 4 vCPUs (AMD EPYC).", "Our DFT code, r²SCAN single point, 9 runs (10 atoms): from 12 s (256 k-points, light settings) to 36 s (192 k-points, spin-polarised, light settings) on 4 vCPUs (AMD EPYC), summing to 3.4 min.", "Our DFT code, r²SCAN single point, 3 runs (20 atoms, spin-polarised, light settings): from 19 s (98 k-points) to 34 s (128 k-points) on 16 vCPUs (AMD EPYC), summing to 77 s.", "Our DFT code, r²SCAN relaxation (10 atoms, 196 k-points, 6 steps): 14 s on 16 vCPUs (AMD EPYC).", "Our DFT code, r²SCAN single point with band energies (10 atoms, 256 k-points, bands at 115 k-points): 17 s on 16 vCPUs (AMD EPYC).", "Our DFT code, r²SCAN single point with density of states (10 atoms, 147 k-points, 1,176-point k-mesh for the density of states): 12 s on 16 vCPUs (AMD EPYC).", "Our DFT code, r²SCAN+SOC single point with density of states (10 atoms, 147 k-points, 1,176-point k-mesh for the density of states): 53 s on 16 vCPUs (AMD EPYC).", "Together these used 61 vCPU-minutes."]}}